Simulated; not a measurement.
{"material": "Si₀.₉₀₆₂₅Sn₀.₀₉₃₇₅/Si₀.₆₈₇₅Ge₀.₂₈₁₂₅Sn₀.₀₃₁₂₅ on Si₀.₅Ge₀.₅(001)", "family": "junctions of silicon, germanium and tin", "design": {"substrate": "Si0.5Ge0.5", "face": "001", "first": "Si0.90625Sn0.09375", "second": "Si0.6875Ge0.28125Sn0.03125"}, "junction": "Si₀.₉₀₆₂₅Sn₀.₀₉₃₇₅/Si₀.₆₈₇₅Ge₀.₂₈₁₂₅Sn₀.₀₃₁₂₅ on Si₀.₅Ge₀.₅(001)", "substrate": "Si0.5Ge0.5", "face": "001", "method": "VASP. Each layer is strained to the substrate's lattice and relaxed in r²SCAN+rVV10. Its band edges are HSE06's, plus the shift that spin–orbit coupling gives the valence edge in r²SCAN. A superlattice of the two, relaxed in r²SCAN, lines them up. An alloy's conduction edge is the centre of its lowest unfolded valley. Its valence edge comes from the centre of its cell's three top levels, split again by the standard three-band formula, with its parents' calculated splitting under this strain and the cell's own strength of spin–orbit coupling.", "check_against_measurements": {"summary": "Against 19 measured junctions on (001), the barrier for holes missed by 0.10 eV on average, which passed narrowly. Most were measured by only one laboratory each, 17 have pure silicon as one side, and only three differ in tin, by up to 10%. The four barriers for electrons all join silicon to alloys with at most 35% germanium, so those in germanium-rich or tin alloys are unchecked, as are junctions of germanium with its tin alloys, the (110) face and the gaps.", "properties": {"barrier for holes": {"bar": "met", "least_change_taken_as_resolved": "0.2 eV"}, "barrier for electrons": {"bar": "missed, with only four measured junctions against the six needed, though those were 0.05 eV off on average", "least_change_taken_as_resolved": "0.2 eV"}}}, "limits": "The atoms are at rest and the interfaces abrupt. Each layer is taken as coherent and uniform, whether or not it could be grown so. This method's gaps are mostly too small, by up to about 0.3 eV in cubic III–V compounds, 0.5 in cubic II–VI ones and 0.9 in ZnO, so it can close a narrow gap that is really open. Against the centre of the top levels in cells of 256 atoms, in r²SCAN without spin–orbit coupling, an alloy's valence edge was mostly within 0.04 eV, but up to 0.12 too low in alloys of very unlike anions, whose highest, partly localised level lay up to 0.18 above it. The small cell also mixes the valleys, so the conduction edge can lie 0.3 eV above the cell's lowest level, and is then uncertain by about 0.1.", "definition": "A barrier is the step in energy that a carrier meets in passing from the first layer into the second, as the mean of the superlattice's two interfaces. For electrons it is the second layer's conduction edge less the first's, and for holes the first layer's valence edge less the second's.", "barriers_eV": {"HSE06": {"electrons": 0.112, "holes": -0.039}, "HSE06 with spin–orbit coupling": {"electrons": 0.112, "holes": -0.025}}, "alignment_as_calculated": "of type II, with electrons in the first layer and holes in the second, whose edges lie 0.81 eV apart, though its smaller barrier is near enough to zero for the method's error to change the type", "first_layer": {"material": "Si0.90625Sn0.09375", "cell": "one special quasirandom structure of 32 atoms", "unstrained_a_by_Vegards_law_A": 5.535, "mean_strain_in_plane_percent": 0.11, "strain_along_growth_axis_percent": -0.18, "mean_tensile_stress_in_plane_GPa": 0.3, "mean_bond_lengths_A": {"Si–Si": 2.37, "Si–Sn": 2.527, "Sn–Sn": 2.691}, "band_gap_eV": {"HSE06": 0.894, "HSE06 with spin–orbit coupling": 0.839}, "HSE06_valleys_above_conduction_edge_eV": {"Δ": [0.1, 0.09, 0.0], "X": [0.18, 0.2, 0.09], "L": [0.87, 0.9, 0.9, 0.9], "Γ": [1.92]}, "splitting_of_top_two_valence_bands_from_its_parents_under_this_strain_eV": 0.009, "small_cells_own_highest_level_above_the_valence_edge_eV": 0.064, "structure_before_relaxing": {"cell_A": [[7.836, 0.0, 0.0], [0.0, 7.836, 0.0], [0.0, 0.0, 11.059]], "symbols": ["Si", "Si", "Si", "Si", "Si", "Si", "Si", "Si", "Si", "Si", "Si", "Si", "Si", "Si", "Si", "Si", "Si", "Si", "Si", "Si", "Si", "Si", "Sn", "Si", "Si", "Si", "Si", "Si", "Si", "Sn", "Si", "Sn"], "positions_A": [[0.0, 0.0, 0.691], [1.959, 0.0, 2.074], [1.959, 1.959, 3.456], [0.0, 1.959, 4.838], [0.0, 0.0, 6.221], [1.959, 0.0, 7.603], [1.959, 1.959, 8.985], [0.0, 1.959, 10.368], [0.0, 3.918, 0.691], [1.959, 3.918, 2.074], [1.959, 5.877, 3.456], [0.0, 5.877, 4.838], [0.0, 3.918, 6.221], [1.959, 3.918, 7.603], [1.959, 5.877, 8.985], [0.0, 5.877, 10.368], [3.918, 0.0, 0.691], [5.877, 0.0, 2.074], [5.877, 1.959, 3.456], [3.918, 1.959, 4.838], [3.918, 0.0, 6.221], [5.877, 0.0, 7.603], [5.877, 1.959, 8.985], [3.918, 1.959, 10.368], [3.918, 3.918, 0.691], [5.877, 3.918, 2.074], [5.877, 5.877, 3.456], [3.918, 5.877, 4.838], [3.918, 3.918, 6.221], [5.877, 3.918, 7.603], [5.877, 5.877, 8.985], [3.918, 5.877, 10.368]]}, "structure_after_relaxing": {"cell_A": [[7.836, 0.0, 0.0], [0.0, 7.836, 0.0], [0.0, 0.0, 11.05]], "symbols": ["Si", "Si", "Si", "Si", "Si", "Si", "Si", "Si", "Si", "Si", "Si", "Si", "Si", "Si", "Si", "Si", "Si", "Si", "Si", "Si", "Si", "Si", "Sn", "Si", "Si", "Si", "Si", "Si", "Si", "Sn", "Si", "Sn"], "positions_A": [[0.042, -0.009, 0.742], [1.942, -0.004, 2.128], [1.94, 1.938, 3.451], [0.02, 1.937, 4.801], [0.024, 0.001, 6.16], [1.94, 0.014, 7.571], [1.951, 1.955, 8.986], [0.132, 1.951, 10.485], [0.022, 3.94, 0.719], [1.941, 3.921, 2.128], [1.957, 5.895, 3.432], [0.036, 5.89, 4.782], [0.133, 3.908, 6.063], [1.935, 3.898, 7.564], [1.849, 5.875, 8.872], [0.033, 5.903, 10.377], [3.883, 0.091, 0.843], [5.897, 0.019, 2.103], [5.896, 1.959, 3.479], [3.896, 1.937, 4.806], [3.898, -0.023, 6.188], [5.9, -0.077, 7.469], [5.867, 1.852, 9.093], [3.772, 1.947, 10.497], [3.897, 3.832, 0.819], [5.895, 3.898, 2.101], [5.876, 5.875, 3.452], [3.879, 5.888, 4.784], [3.779, 3.926, 6.093], [5.892, 4.001, 7.472], [6.007, 6.001, 8.969], [3.904, 5.896, 10.374]]}}, "second_layer": {"material": "Si0.6875Ge0.28125Sn0.03125", "cell": "one special quasirandom structure of 32 atoms", "unstrained_a_by_Vegards_law_A": 5.528, "mean_strain_in_plane_percent": 0.24, "strain_along_growth_axis_percent": -0.4, "mean_tensile_stress_in_plane_GPa": 0.6, "mean_bond_lengths_A": {"Ge–Ge": 2.443, "Ge–Sn": 2.564, "Si–Ge": 2.401, "Si–Si": 2.363, "Si–Sn": 2.53}, "band_gap_eV": {"HSE06": 0.967, "HSE06 with spin–orbit coupling": 0.927}, "HSE06_valleys_above_conduction_edge_eV": {"Δ": [0.1, 0.1, 0.0], "X": [0.19, 0.19, 0.11], "L": [0.69, 0.67, 0.68, 0.69], "Γ": [1.89]}, "splitting_of_top_two_valence_bands_from_its_parents_under_this_strain_eV": 0.021, "small_cells_own_highest_level_above_the_valence_edge_eV": -0.004, "structure_before_relaxing": {"cell_A": [[7.836, 0.0, 0.0], [0.0, 7.836, 0.0], [0.0, 0.0, 11.032]], "symbols": ["Ge", "Ge", "Ge", "Si", "Si", "Si", "Si", "Si", "Ge", "Si", "Si", "Si", "Si", "Ge", "Si", "Si", "Si", "Si", "Si", "Ge", "Si", "Si", "Si", "Si", "Ge", "Ge", "Si", "Ge", "Si", "Si", "Si", "Sn"], "positions_A": [[0.0, 0.0, 0.689], [1.959, 0.0, 2.068], [1.959, 1.959, 3.447], [0.0, 1.959, 4.826], [0.0, 0.0, 6.205], [1.959, 0.0, 7.584], [1.959, 1.959, 8.963], [0.0, 1.959, 10.342], [0.0, 3.918, 0.689], [1.959, 3.918, 2.068], [1.959, 5.877, 3.447], [0.0, 5.877, 4.826], [0.0, 3.918, 6.205], [1.959, 3.918, 7.584], [1.959, 5.877, 8.963], [0.0, 5.877, 10.342], [3.918, 0.0, 0.689], [5.877, 0.0, 2.068], [5.877, 1.959, 3.447], [3.918, 1.959, 4.826], [3.918, 0.0, 6.205], [5.877, 0.0, 7.584], [5.877, 1.959, 8.963], [3.918, 1.959, 10.342], [3.918, 3.918, 0.689], [5.877, 3.918, 2.068], [5.877, 5.877, 3.447], [3.918, 5.877, 4.826], [3.918, 3.918, 6.205], [5.877, 3.918, 7.584], [5.877, 5.877, 8.963], [3.918, 5.877, 10.342]]}, "structure_after_relaxing": {"cell_A": [[7.836, 0.0, 0.0], [0.0, 7.836, 0.0], [0.0, 0.0, 11.011]], "symbols": ["Ge", "Ge", "Ge", "Si", "Si", "Si", "Si", "Si", "Ge", "Si", "Si", "Si", "Si", "Ge", "Si", "Si", "Si", "Si", "Si", "Ge", "Si", "Si", "Si", "Si", "Ge", "Ge", "Si", "Ge", "Si", "Si", "Si", "Sn"], "positions_A": [[-0.032, -0.001, 0.651], [1.958, -0.004, 2.083], [1.915, 1.984, 3.486], [-0.03, 1.952, 4.85], [-0.002, 0.016, 6.177], [1.932, 0.018, 7.542], [1.958, 1.925, 8.954], [-0.002, 1.955, 10.276], [0.023, 3.921, 0.646], [1.933, 3.926, 2.101], [1.937, 5.858, 3.458], [-0.005, 5.885, 4.824], [-0.033, 3.903, 6.156], [1.936, 3.896, 7.546], [1.847, 5.907, 8.852], [-0.007, 5.882, 10.263], [3.952, 0.111, 0.77], [5.882, 0.02, 2.103], [5.918, 1.929, 3.479], [3.947, 1.955, 4.856], [3.918, -0.004, 6.244], [5.902, 0.013, 7.548], [5.88, 1.957, 8.934], [3.922, 1.931, 10.309], [3.895, 3.809, 0.762], [5.905, 3.902, 2.123], [5.898, 5.909, 3.453], [3.922, 5.88, 4.835], [3.949, 3.922, 6.224], [5.899, 3.901, 7.551], [5.99, 5.874, 8.83], [3.927, 5.904, 10.295]]}}, "superlattice_before_relaxing": {"cell_A": [[7.836, 0.0, 0.0], [0.0, 7.836, 0.0], [0.0, 0.0, 33.092]], "symbols": ["Si", "Si", "Si", "Si", "Si", "Si", "Si", "Si", "Si", "Si", "Si", "Si", "Si", "Si", "Si", "Si", "Si", "Si", "Si", "Si", "Si", "Si", "Sn", "Si", "Si", "Si", "Si", "Si", "Si", "Sn", "Si", "Sn", "Si", "Si", "Si", "Si", "Si", "Si", "Si", "Si", "Si", "Si", "Si", "Si", "Si", "Si", "Si", "Si", "Ge", "Ge", "Ge", "Si", "Si", "Si", "Si", "Si", "Ge", "Si", "Si", "Si", "Si", "Ge", "Si", "Si", "Si", "Si", "Si", "Ge", "Si", "Si", "Si", "Si", "Ge", "Ge", "Si", "Ge", "Si", "Si", "Si", "Sn", "Ge", "Ge", "Ge", "Si", "Ge", "Si", "Si", "Si", "Si", "Si", "Si", "Ge", "Ge", "Ge", "Si", "Ge"], "positions_A": [[0.042, 7.827, 0.742], [1.942, 7.833, 2.128], [1.94, 1.938, 3.451], [0.02, 1.937, 4.801], [0.024, 0.001, 6.16], [1.94, 0.014, 7.571], [1.951, 1.955, 8.986], [0.132, 1.951, 10.485], [0.022, 3.94, 0.719], [1.941, 3.921, 2.128], [1.957, 5.895, 3.432], [0.036, 5.89, 4.782], [0.133, 3.908, 6.063], [1.935, 3.898, 7.564], [1.849, 5.875, 8.872], [0.033, 5.903, 10.377], [3.883, 0.091, 0.843], [5.897, 0.019, 2.103], [5.896, 1.959, 3.479], [3.896, 1.937, 4.806], [3.898, 7.813, 6.188], [5.9, 7.759, 7.469], [5.867, 1.852, 9.093], [3.772, 1.947, 10.497], [3.897, 3.832, 0.819], [5.895, 3.898, 2.101], [5.876, 5.875, 3.452], [3.879, 5.888, 4.784], [3.779, 3.926, 6.093], [5.892, 4.001, 7.472], [6.007, 6.001, 8.969], [3.904, 5.896, 10.374], [0.042, 7.827, 11.792], [1.942, 7.833, 13.178], [1.94, 1.938, 14.501], [0.02, 1.937, 15.851], [0.022, 3.94, 11.769], [1.941, 3.921, 13.178], [1.957, 5.895, 14.482], [0.036, 5.89, 15.832], [3.883, 0.091, 11.894], [5.897, 0.019, 13.154], [5.896, 1.959, 14.529], [3.896, 1.937, 15.856], [3.897, 3.832, 11.869], [5.895, 3.898, 13.151], [5.876, 5.875, 14.503], [3.879, 5.888, 15.834], [7.804, 7.835, 17.227], [1.958, 7.832, 18.658], [1.915, 1.984, 20.061], [7.806, 1.952, 21.426], [7.834, 0.016, 22.752], [1.932, 0.018, 24.118], [1.958, 1.925, 25.529], [7.834, 1.955, 26.851], [0.023, 3.921, 17.221], [1.933, 3.926, 18.676], [1.937, 5.858, 20.033], [7.831, 5.885, 21.4], [7.803, 3.903, 22.731], [1.936, 3.896, 24.121], [1.847, 5.907, 25.427], [7.829, 5.882, 26.838], [3.952, 0.111, 17.345], [5.882, 0.02, 18.678], [5.918, 1.929, 20.055], [3.947, 1.955, 21.431], [3.918, 7.832, 22.819], [5.902, 0.013, 24.123], [5.88, 1.957, 25.509], [3.922, 1.931, 26.884], [3.895, 3.809, 17.337], [5.905, 3.902, 18.698], [5.898, 5.909, 20.028], [3.922, 5.88, 21.41], [3.949, 3.922, 22.799], [5.899, 3.901, 24.126], [5.99, 5.874, 25.406], [3.927, 5.904, 26.87], [7.804, 7.835, 28.238], [1.958, 7.832, 29.669], [1.915, 1.984, 31.072], [7.806, 1.952, 32.437], [0.023, 3.921, 28.232], [1.933, 3.926, 29.687], [1.937, 5.858, 31.044], [7.831, 5.885, 32.411], [3.952, 0.111, 28.356], [5.882, 0.02, 29.689], [5.918, 1.929, 31.066], [3.947, 1.955, 32.443], [3.895, 3.809, 28.349], [5.905, 3.902, 29.71], [5.898, 5.909, 31.04], [3.922, 5.88, 32.421]]}, "superlattice_after_relaxing": {"cell_A": [[7.836, 0.0, 0.0], [0.0, 7.836, 0.0], [0.0, 0.0, 33.092]], "symbols": ["Si", "Si", "Si", "Si", "Si", "Si", "Si", "Si", "Si", "Si", "Si", "Si", "Si", "Si", "Si", "Si", "Si", "Si", "Si", "Si", "Si", "Si", "Sn", "Si", "Si", "Si", "Si", "Si", "Si", "Sn", "Si", "Sn", "Si", "Si", "Si", "Si", "Si", "Si", "Si", "Si", "Si", "Si", "Si", "Si", "Si", "Si", "Si", "Si", "Ge", "Ge", "Ge", "Si", "Si", "Si", "Si", "Si", "Ge", "Si", "Si", "Si", "Si", "Ge", "Si", "Si", "Si", "Si", "Si", "Ge", "Si", "Si", "Si", "Si", "Ge", "Ge", "Si", "Ge", "Si", "Si", "Si", "Sn", "Ge", "Ge", "Ge", "Si", "Ge", "Si", "Si", "Si", "Si", "Si", "Si", "Ge", "Ge", "Ge", "Si", "Ge"], "positions_A": [[-0.017, 7.819, 0.732], [1.96, 7.833, 2.033], [1.967, 1.926, 3.397], [0.027, 1.93, 4.748], [0.031, 0.008, 6.142], [1.936, 0.019, 7.569], [1.949, 1.956, 8.987], [0.14, 1.952, 10.495], [-0.018, 3.93, 0.744], [1.958, 3.915, 2.077], [1.959, 5.902, 3.38], [0.054, 5.893, 4.773], [0.142, 3.896, 6.038], [1.931, 3.892, 7.558], [1.846, 5.876, 8.864], [0.039, 5.907, 10.38], [3.933, -0.011, 0.745], [5.874, -0.019, 2.113], [5.869, 1.953, 3.454], [3.89, 1.932, 4.799], [3.891, 7.813, 6.187], [5.904, 7.762, 7.462], [5.868, 1.853, 9.1], [3.763, 1.944, 10.504], [3.934, 3.923, 0.768], [5.877, 3.93, 2.125], [5.875, 5.875, 3.492], [3.861, 5.891, 4.779], [3.771, 3.924, 6.086], [5.897, 3.997, 7.459], [6.01, 6.002, 8.966], [3.9, 5.902, 10.375], [0.057, 7.828, 11.808], [1.937, 7.833, 13.241], [1.936, 1.966, 14.554], [-0.006, 1.969, 15.89], [0.03, 3.944, 11.777], [1.943, 3.932, 13.205], [1.961, 5.879, 14.559], [-0.023, 5.875, 15.841], [3.866, 0.094, 11.915], [5.9, 0.029, 13.144], [5.903, 1.967, 14.524], [3.926, 1.944, 15.867], [3.889, 3.834, 11.871], [5.893, 3.897, 13.136], [5.874, 5.878, 14.467], [3.942, 5.901, 15.861], [7.799, 7.825, 17.24], [1.986, 7.801, 18.619], [1.949, 1.982, 20.006], [7.81, 1.949, 21.364], [7.836, 0.028, 22.735], [1.928, 0.022, 24.119], [1.957, 1.922, 25.54], [7.834, 1.952, 26.865], [0.01, 3.937, 17.255], [1.96, 3.956, 18.646], [1.943, 5.859, 20.036], [7.832, 5.887, 21.398], [7.804, 3.89, 22.711], [1.932, 3.89, 24.122], [1.844, 5.908, 25.43], [7.829, 5.882, 26.849], [3.954, -0.004, 17.231], [5.852, -0.004, 18.647], [5.885, 1.924, 20.015], [3.946, 1.953, 21.432], [3.916, 7.834, 22.827], [5.907, 0.017, 24.123], [5.882, 1.956, 25.519], [3.923, 1.927, 26.9], [3.908, 3.93, 17.245], [5.876, 3.926, 18.691], [5.892, 5.915, 20.037], [3.921, 5.883, 21.421], [3.949, 3.919, 22.803], [5.905, 3.895, 24.124], [5.994, 5.873, 25.408], [3.927, 5.904, 26.884], [7.802, 7.834, 28.258], [1.954, 7.834, 29.701], [1.901, 1.983, 31.126], [7.797, 1.956, 32.525], [0.026, 3.92, 28.245], [1.926, 3.919, 29.718], [1.934, 5.854, 31.073], [7.828, 5.875, 32.446], [3.954, 0.112, 28.385], [5.887, 0.023, 29.725], [5.931, 1.937, 31.108], [3.955, 1.963, 32.475], [3.892, 3.805, 28.371], [5.912, 3.897, 29.727], [5.902, 5.899, 31.064], [3.925, 5.868, 32.442]]}, "run_times": ["r²SCAN+rVV10 relaxation of a strained layer in VASP, 2 runs (32 atoms): 1,397 to 1,490 s each on 16 vCPUs (AMD EPYC).", "r²SCAN and HSE06 levels of a strained layer in VASP, 2 runs (32 atoms): 703 to 1,232 s each on 16 vCPUs (AMD EPYC, Intel Xeon).", "r²SCAN levels of a strained layer, without and with spin–orbit coupling, in VASP, 2 runs (32 atoms): 215 to 524 s each on 16 vCPUs (AMD EPYC).", "r²SCAN relaxation of the superlattice in VASP (96 atoms): 592 s on 60 vCPUs (AMD EPYC)."]}